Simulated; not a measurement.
{"formula": "Sr5Si2N6", "space_group": "C2/c", "property": "lattice thermal conductivity", "of": {"temperature_K": 300}, "method": {"name": "the phonons' Boltzmann equation with three-phonon, four-phonon and isotope scattering, and wave-like tunnelling between branches, on forces from r²SCAN", "program": "The DFT code, phono3py 4.13 and FourPhonon 1.3, with our own scripts for the force constants", "known_error": "In our test of r²SCAN near 300 K on 44 crystals that are bonded in three dimensions, it lay typically 13% above single crystals' measured values and 50% above polycrystals', and one in ten was off by a factor of 2."}, "notes": ["The crystal is taken as perfectly ordered, and any mixing of its elements on one kind of site, as in a solid solution, would usually lower the conductivity, and greatly if their masses differ widely.", "The conductivity is a mean over directions, for the perfect lattice as it is at 0 K, whether or not that survives to this temperature.", "The force constants were fitted to the forces in 70 randomly displaced supercells, with Born charges found by perturbation theory with r²SCAN.", "The strongest bonds set the cubic forces' share, which says little of a loosely held atom.", "The carriers' medians are weighted by the heat that each mode carries, and that of the free path needn't be the product of the other two. These medians follow whichever modes still carry the heat, so more scattering can raise them.", "Branches are counted from the lowest at each wavevector.", "The phonons' mesh has 210 wavevectors, and a listed mode's share of the heat is that of all its equivalent wavevectors together. The modes nearest Γ also stand for the longer waves that the mesh misses, so their shares, and those of the lowest frequencies, depend on the mesh. The four-phonon rates are sampled at random, so the lifetime and share of a mode that is scattered mostly that way can be far off.", "Tunnelling between branches is in the conductivity, and is left out of the shares of the heat and of the medians.", "An element's sites are numbered in the order in which the structure lists them.", "Wavevectors q are in the reciprocal axes of the conventional cell.", "The remaining notes are on the crystal's structure and ground state.", "The gap in r²SCAN is typically 20 to 30% too narrow, by our tests."], "caution": "The crystal's structure or ground state is in some doubt; see the notes after the results.", "structure": {"cell": {"a": 10.138, "b": 6.47, "c": 13.371, "beta": 100.31}, "sites": [["Sr", "4e", 0, 0.1136, 0.25], ["Sr", "8f", 0.0596, 0.2359, 0.9955], ["Sr", "8f", 0.155, 0.4233, 0.7145], ["Si", "8f", 0.2247, 0.3649, 0.4258], ["N", "8f", 0.0653, 0.4485, 0.3745], ["N", "8f", 0.1525, 0.055, 0.6437], ["N", "8f", 0.2226, 0.083, 0.4416]], "relaxed_in": "r²SCAN", "starting_structure": "a calculated one from the Materials Project"}, "values": {"conductivity_W_per_m_K": 1.6, "conductivity_by_axis_W_per_m_K": {"a": 1.9, "b": 1.5, "c": 1.5}, "isotopically_pure_conductivity_W_per_m_K": 1.6, "conductivity_in_100_nm_grains_W_per_m_K": 1.4, "conductivity_by_axis_within_one_100_nm_grain_W_per_m_K": {"a": 1.6, "b": 1.3, "c": 1.3}, "frequency_below_which_heat_is_carried_in_100_nm_grains_cm-1": {"50%": 85, "90%": 380}, "percent_of_heat_by_the_lowest_three_branches_in_100_nm_grains": 35, "lattice_thermal_diffusivity_mm2_per_s": 0.85, "isochoric_heat_capacity_MJ_per_m3_K": 1.93, "heat_carriers": {"median_free_path_nm": 5.3, "median_speed_km_per_s": 1.9, "median_lifetime_ps": 3.2, "percent_of_heat_capacity_that_carries_half_the_heat": 2.2}, "frequency_below_which_heat_is_carried_cm-1": {"50%": 67, "90%": 295}, "percent_of_heat_by_frequency_cm-1": {"0 to 100": 64, "100 to 200": 22, "200 to 300": 5, "300 to 400": 2, "400 to 500": 2, "500 to 600": 1, "over 600": 5}, "percent_of_heat_by_branch": {"1": 14, "2": 21, "3": 9, "4": 3, "5": 5, "6": 3, "7 to 78": 45}, "modes_that_carry_the_most_heat": [{"branch": 2, "at": "q = (0, 1/7, 0)", "equivalent_wavevectors": 2, "frequency_cm-1": 25, "speed_km_per_s": 3.3, "lifetime_ps": 30, "percent_of_heat": 4.0}, {"branch": 3, "at": "q = (1/5, 0, 0)", "equivalent_wavevectors": 2, "frequency_cm-1": 40, "speed_km_per_s": 5.8, "lifetime_ps": 10, "percent_of_heat": 3.8}, {"branch": 2, "at": "q = (1/5, 0, 0)", "equivalent_wavevectors": 2, "frequency_cm-1": 21, "speed_km_per_s": 3.0, "lifetime_ps": 35, "percent_of_heat": 3.5}, {"branch": 2, "at": "q = (1/5, 1/7, 0)", "equivalent_wavevectors": 4, "frequency_cm-1": 31, "speed_km_per_s": 2.8, "lifetime_ps": 18, "percent_of_heat": 3.0}, {"branch": 3, "at": "q = (0, 1/7, 0)", "equivalent_wavevectors": 2, "frequency_cm-1": 35, "speed_km_per_s": 4.5, "lifetime_ps": 11, "percent_of_heat": 2.8}, {"branch": 2, "at": "q = (0, 0, 1/3)", "equivalent_wavevectors": 2, "frequency_cm-1": 26, "speed_km_per_s": 2.9, "lifetime_ps": 21, "percent_of_heat": 2.7}, {"branch": 1, "at": "q = (1/5, 0, 0)", "equivalent_wavevectors": 2, "frequency_cm-1": 19, "speed_km_per_s": 2.8, "lifetime_ps": 30, "percent_of_heat": 2.5}, {"branch": 1, "at": "q = (0, 0, 1/3)", "equivalent_wavevectors": 2, "frequency_cm-1": 26, "speed_km_per_s": 3.0, "lifetime_ps": 16, "percent_of_heat": 2.2}], "heat_capacity_weighted_anharmonic_linewidth_percent_of_frequency": 2.4, "cubic_forces_at_classical_thermal_displacements_percent_of_harmonic": 14, "four_phonon_percent_of_heat_carrying_phonons_scattering": 16, "tunnelling_percent_of_conductivity": 20}, "ground_state": {"method": "r²SCAN", "program": "dft", "energy_above_hull_meV_per_atom": 0, "magnetic_order": "none"}, "notes_on_the_results": {"notes": ["The conductivity would be 20% higher without four-phonon scattering, and unchanged in the relaxation-time approximation.", "Our own correction for the longest sound waves, which phono3py's mesh samples poorly, gives 11% of the conductivity.", "The grains' walls are taken to scatter every phonon. The conductivity in grains includes 0.34 W/(m K) of tunnelling, which was calculated again with the walls' scattering added to the modes' widths. The values by axis within one grain include tunnelling.", "Tunnelling isn't calculated again for the mean values without four-phonon scattering and with one isotope of each element, but is held at 0.33 W/(m K).", "By the fitted force constants, the lowest optical mode at Γ is 50 cm⁻¹, moving the atoms mostly along a, with 95% of its kinetic energy on Sr (90% on Sr2); and the lowest mode of the waves that double the cell, at q = (0, 0, 1/2), is 35 cm⁻¹, with 87% of its kinetic energy on Sr (48% on Sr2 and 28% on Sr3). Under 40 cm⁻¹ the fit can be off by tens of cm⁻¹, and can hide a weak instability. A mode can be low because its atoms are heavy, so these shares needn't show which atom is held most loosely.", "A separate calculation of its harmonic spectrum, by frozen waves, found no imaginary mode at its own wavevectors.", "The remaining notes are on the crystal's structure and ground state.", "Learned potentials relaxed some other structures of this formula and put them higher, and DFT didn't calculate them, so one may still be lower."]}, "run_times": {"this_property": ["Drawing of randomly displaced supercells: 3 s on 4 vCPUs (AMD EPYC).", "r²SCAN single point, 40 runs: from 12 s (130 atoms, 3 k-points) to 52 s (130 atoms, 2×2×2 k-mesh) on 16 vCPUs, summing to 17 min.", "r²SCAN single point, 32 runs: from 33 s (78 atoms, 6 k-points) to 4.3 min (130 atoms, 3 k-points) on 4 vCPUs, summing to 53 min.", "r²SCAN single point, 2 runs (104 atoms, 6 k-points): 3 s each on one H100 GPU.", "r²SCAN DFPT permittivity and Born charges with their ground state (26 atoms, 36 k-points, further k-points of its own for the field's response): 1.9 min on 4 vCPUs (Intel Xeon 6975P-C).", "phono3py and FourPhonon, phonon Boltzmann transport with three-phonon scattering and randomly sampled four-phonon processes, after a fit of force constants to given forces (26 atoms, 210 three-phonon q-points): 7.5 min on 16 vCPUs (AMD EPYC).", "Together these used 10 vCPU-hours and 7 s of an H100."]}}